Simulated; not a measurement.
{"formula": "Ca2PtZn", "space_group": "Amm2", "property": "optical response and colour of a metal", "method": {"name": "r²SCAN", "program": "dft", "known_error": "In our tests on 21 metals, its reflectance near 633 nm missed the measured one by 4 percentage points in the median, but by 19 to 28 in copper, TiN and AuAl₂, and in an earlier test by 38 in VN."}, "notes": ["The spectrum is that of independent particles, without local fields or spin–orbit coupling. The free electrons' damping isn't calculated, but taken as 0.1 eV. The transitions between bands are smeared by 0.1 eV, and their lifetimes, which would smooth peaks and dips, are left out.", "A reflectance is a flat surface's at normal incidence, and the colour is that of its mirror reflection in daylight. They and ε are means over polarisations. The film is free-standing and has that mean ε, and the sunlight is AM1.5G. The sphere is far smaller than the wavelength, and a value for a range is a mean over photon energy.", "The lowest plasmon is taken as the first energy at which ε₁ rises through zero with an ε₂ under 2, or under 5 if that zero is sharp. The strongest peak of energy loss can lie far higher."], "caution": "The crystal's structure or ground state is in some doubt; see the notes after the results.", "values": {"unscreened_plasma_energy_of_free_electrons_eV": 4.3, "least_unscreened_plasma_energy_over_polarisations_eV": 3.46, "polarisation_of_plasmon_and_onset": "along a", "lowest_plasmon_eV": 7.05, "interband_onset_eV": null, "reflectance_percent": {"450 nm": 48, "550 nm": 51, "633 nm": 49, "650 nm": 50}, "permittivity_at_633_nm": {"ε1": -3.0, "ε2": 11}, "interband_ε2": {"0.5 eV": 42, "0.75 eV": 35, "1 eV": 26, "1.25 eV": 21, "1.5 eV": 14, "2 eV": 11, "3 eV": 6.8, "5 eV": 4.1}, "plasmonic_quality_−ε1/ε2_at_633_nm": 0.26, "colour_CIELAB": {"L*": 77, "a*": -2, "b*": 2, "C*": 3}, "sunlight_absorbed_by_an_opaque_piece_percent": 41, "daylight_through_a_10_nm_film_percent": 38, "width_of_hyperbolic_range_eV": 0.0, "absorption_of_a_small_sphere_in_water_um2_per_um3": {"400 to 700 nm": 28, "700 to 1350 nm": 7.8}, "mean_interband_ε2_from_800_to_2500_nm": 26}, "structure": {"cell": {"a": 4.304, "b": 4.212, "c": 10.744}, "sites": [["Ca", "2a", 0, 0, 0], ["Ca", "2b", 0.5, 0, 0.2853], ["Pt", "2a", 0, 0, 0.7071], ["Zn", "2b", 0.5, 0, 0.5827]], "relaxed_in": "r²SCAN", "starting_structure": "a calculated one from the Alexandria database"}, "ground_state": {"method": "r²SCAN", "program": "dft", "energy_above_hull_meV_per_atom": 13, "magnetic_order": "none"}, "notes_on_the_results": {"notes": ["The free electrons' plasma energy is 4.30 eV (5.4 along a, 3.8 along b and 3.5 along c). The plasmon is given for light polarised along a, where the crystal conducts best. With the transitions between bands, the lowest plasmon lies at 7.05 eV, where that polarisation's ε₁ rises through zero and ε₂, with the free electrons' part, is 1.9. By axis, the lowest plasmons are: 7.05 eV along a, none under 8 eV (a zero at 1.90 eV is too damped) along b and none under 8 eV (a zero at 0.64 eV is too damped) along c.", "For light polarised along a, the ε₂ of the transitions between bands is already over 1 at 0.3 eV, the lowest energy that is looked at, so no onset is given. A clear window, in which it stays under 1 just above the plasmon, is looked for only where the plasmon lies under 5 eV.", "At 633 nm, by axis, ε is −5.3 + 15i along a, 0.63 + 7.9i along b and −4.3 + 11i along c. Depending on the polarisation, it reflects 57% along a, 37% along b and 53% along c, a contrast of 21 points by the unrounded values.", "The absorption of a small sphere of it in water has no strong, clear peak between 0.5 and 5 eV, but rises to 113 μm² per μm³ by 5 eV. The sphere's plasmon needs ε₁ near −3.5 and a small ε₂.", "From 5.91 eV to 7.24 eV, ε₁ is negative for one polarisation and positive for another, and that is the widest of several such stretches. But to count as hyperbolic it has to be larger in size than ε₂ in both, and no such range is 0.05 eV wide. Within that stretch it comes nearest at 6.48 eV, where ε is −0.55 + 1.8i along a, 0.66 + 2.8i along b and −1.0 + 2.4i along c.", "The remaining notes are on the crystal's structure and ground state.", "The crystal lies 13 meV per atom above another structure of this formula, one from OQMD in space group P2_1/m."]}, "run_times": {"this_property": ["r²SCAN single point with independent-particle optics (4 atoms, 560 k-points, 140-point k-mesh for the optics, 69 bands, k·p interpolation between the k-points): 31 s on 4 vCPUs (AMD EPYC)."]}}